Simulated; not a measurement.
{"material": "amorphous Y₅₈Ta₄₂ oxide", "family": "amorphous high-κ oxides", "design": {"base": "Ta", "second": "Y", "second_percent": 58, "third": null, "third_percent": 0, "fourth": null, "fourth_percent": 0, "nitrogen": 0}, "nominal_atomic_percent": {"O": 65.75, "Ta": 14.38, "Y": 19.86}, "method": "The learned potential PET-MAD-S 1.6 cooled 6 melts of about 99 atoms (starting temperature 4000 to 4500 K) at 88 to 99 K/ps, with its pressure corrected to DFT's, to 45% of their starting temperature, and then to 300 K in a few ps. r²SCAN+rVV10 then relaxed each glass's atoms and volume at 0 K. Springs kept the hot anions from pairing. So fast a quench leaves more disorder than a real glass has, and the composition may really crystallise or unmix. VASP then calculated the cells in r²SCAN+rVV10 at one k-point, without spin. A cell counts as relaxed if no force is over 0.15 eV/Å. A learned potential proposes how the ions follow a strain or a field, and directions in which it slides are pinned. That can leave one cell's modulus a fifth too high. The moduli are Voigt's averages, an upper bound. Neighbours are counted within 1.32 times the cation's usual distance to its three nearest anions, and their means are over the cations. The mean bond length averages each kind of bond's median. The formation energy is from the elements' crystals and molecules, whose runs had their own cutoff and k-meshes, with no correction. The electrons' responses are plain r²SCAN's. The spectrum is of independent electrons on a finer mesh, with the empty bands raised by HSE06's shift. Tauc's line is fitted where α is 30,000 to 200,000 per cm, and no gap is given where it ends well below the cells' lowest transitions. The index is at 633 nm, from ε∞ in a finite field, with that spectrum's dispersion.", "check_against_measurements": {"summary": "Against measurements on dense films and bulk glasses of oxides and oxynitrides, this method's mean error, and its root-mean-square error in a change, were: density 1% low and 5% (45 cases); Young's modulus 18% low and 21% (29 cases); index 1% high and 3% (34 cases); dielectric constant κ 3% low and 37% (76 cases); Tauc gap 13% low and 23% (31 cases, and 1 with no value). Over amorphous materials of all sorts, they were 1% high and 2% for 50 bond lengths, and 1% high and 13% for 53 coordination numbers. No formation energy or thermal conductivity was compared.", "properties": {"density": {"bar": "met", "least_change_taken_as_resolved": "12%"}, "Young's modulus": {"bar": "missed, with an error in a change of 21% (23% among films), against a bar of 11% and 64% for predicting no change", "least_change_taken_as_resolved": "26%"}, "refractive index": {"bar": "missed, with an error in a change of 4.1% among films, against a bar of 3.5% and 19% for predicting no change", "least_change_taken_as_resolved": "7%"}, "dielectric constant κ": {"bar": "missed, with an error in a change of 37% (45% among films), against a bar of 15% and 90% for predicting no change", "least_change_taken_as_resolved": "57%"}, "Tauc gap": {"bar": "missed, with an error in a change of 23%, against a bar of 9% and 39% for predicting no change", "least_change_taken_as_resolved": "26%"}, "mean bond length": {"bar": "missed, with an error in a change of 2.7% among films, against a bar of 2% and 22% for predicting no change", "least_change_taken_as_resolved": "4%"}, "mean coordination number": {"bar": "missed, with an error in a change of 13% (15% among films), against a bar of 10% and 69% for predicting no change", "least_change_taken_as_resolved": "17%"}}}, "density_g_per_cm3": {"mean": 6.587, "standard_error": 0.108, "cells": 6}, "youngs_modulus_gpa": {"mean": 107.1, "standard_error": 8.151, "cells": 6}, "refractive_index": {"mean": 2.042, "standard_error": 0.019, "cells": 4}, "static_dielectric_constant": {"mean": 19.462, "standard_error": 1.093, "cells": 4}, "tauc_gap_ev": {"mean": 5.056, "standard_error": 0.026, "cells": 4}, "mean_coordination": {"mean": 6.358, "standard_error": 0.092, "cells": 6}, "mean_bond_length_angstrom": {"mean": 2.186, "standard_error": 0.009, "cells": 6}, "formation_energy_ev_per_atom": {"mean": -3.521, "standard_error": 0.011, "cells": 6}, "reuss_lower_bound_on_youngs_modulus_gpa": 89.489, "neighbours": {"O": {"Ta": {"number": 1.237, "median_distance_angstrom": 1.965}, "Y": {"number": 2.071, "median_distance_angstrom": 2.318}}, "Ta": {"O": {"number": 5.64, "median_distance_angstrom": 1.965}}, "Y": {"O": {"number": 6.881, "median_distance_angstrom": 2.318}}}, "spectrum": {"note": "Near and below the gap it includes the defect states that so fast a quench leaves.", "photon_energy_ev": [4.1, 4.6, 5.1, 5.6, 6.1, 6.6, 7.1, 7.6, 8.1], "epsilon_2": [0.0, 0.0, 0.068, 0.532, 1.797, 3.469, 4.505, 4.656, 4.617]}, "notes_on_the_results": {"remarks": ["HSE06's highest filled and lowest empty levels at Γ, which may be a defect's, lie 4.97, 4.73, 4.91, 4.87 eV apart in the cells. It puts the six levels on each side of the gap 1.07 eV further apart, on average, than r²SCAN does.", "Tauc's line is fitted to the cells' mean r²SCAN spectrum of independent electrons, raised by that much, where α is 30,000 to 200,000 cm⁻¹. α first reaches 10,000 cm⁻¹ at 5.20 eV and 100,000 cm⁻¹ at 5.80 eV.", "The cells' own indices are 2.041, 2.001, 2.033, 2.091, and those cells' mean density is 6.632 g/cm³."]}, "run_times": ["melt and quench on the learned potential PET-MAD-S 1.6 (with VASP's single points, to correct its pressure), 6 runs (99 to 100 atoms): 2,958 to 6,740 s each on 4 vCPUs (AMD EPYC, Intel Xeon).", "r²SCAN+rVV10 relaxation in VASP, 6 runs (99 to 100 atoms): 311 to 1,759 s each on 16 vCPUs (AMD EPYC, Intel Xeon).", "r²SCAN response to a field in VASP, 4 runs (99 to 100 atoms): 2,171 to 2,618 s each on 16 vCPUs (AMD EPYC).", "r²SCAN+rVV10 force constants in VASP, 4 runs (99 to 100 atoms): 474 to 884 s each on 16 vCPUs (AMD EPYC, Intel Xeon).", "r²SCAN+rVV10 elastic constants in VASP, 6 runs (99 to 100 atoms): 927 to 1,880 s each on 16 vCPUs (AMD EPYC, Intel Xeon).", "HSE06 levels in VASP, 4 runs (99 to 100 atoms): 253 to 448 s each on 16 vCPUs (AMD EPYC).", "r²SCAN optical spectrum in VASP, 4 runs (99 to 100 atoms): 838 to 1,504 s each on 16 vCPUs (AMD EPYC)."]}